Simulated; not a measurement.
{"formula": "Sr2GaSbP", "space_group": "P2_1/m", "property": "band gap", "method": {"name": "HSE06, without phonons or spin–orbit coupling, but for the values that name the coupling", "program": "dft", "known_error": "In our tests HSE06 closed several narrow gaps, of up to 0.3 eV, and an optical one of 0.75 eV. A zero can also be false where the real crystal has a lower symmetry."}, "structure": {"cell": {"a": 7.364, "b": 4.377, "c": 9.718, "beta": 107.31}, "sites": [["Sr", "2e", 0.2117, 0.25, 0.3958], ["Sr", "2e", 0.2341, 0.25, 0.9805], ["Ga", "2e", 0.5088, 0.25, 0.7732], ["Sb", "2e", 0.7054, 0.25, 0.3124], ["P", "2e", 0.8302, 0.25, 0.8176]], "relaxed_in": "r²SCAN+rVV10", "starting_structure": "a calculated one from the Alexandria database"}, "values": {"band_gap_eV": 0.0, "band_gap_with_spin_orbit_eV": 0.0}, "ground_state": {"method": "r²SCAN+rVV10", "program": "dft", "energy_above_hull_meV_per_atom": 96, "band_gap_eV": 0.0, "band_gap_with_spin_orbit_eV": 0.0, "magnetic_order": "none"}, "notes_on_the_results": {"notes": ["When HSE06 is made self-consistent with spin–orbit coupling, there is still no gap."]}, "run_times": {"this_property": ["HSE06 single point with band energies (10 atoms, 48 k-points, bands at 7 k-points): 2.5 min on 16 vCPUs (AMD EPYC).", "r²SCAN+SOC single point with band energies (10 atoms, 96 k-points, with a search for the band edges over many further k-points): 21 s on 16 vCPUs (AMD EPYC).", "HSE06+SOC single point with band energies (10 atoms, 48 k-points, bands at 3 k-points): 10 min on 32 vCPUs (AMD EPYC).", "r²SCAN single point (10 atoms, 36 k-points): 8 s on 4 vCPUs (AMD EPYC).", "r²SCAN single point (10 atoms, 288 k-points): 13 s on 16 vCPUs (AMD EPYC).", "r²SCAN single point with band energies (10 atoms, 144 k-points, bands at 234 k-points): 14 s on 16 vCPUs (AMD EPYC).", "Together these used 6.2 vCPU-hours."]}}